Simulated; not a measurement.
{"formula": "Ru4O3F9", "space_group": "P1", "property": "Mössbauer parameters", "of": {"nucleus": "99Ru"}, "method": {"name": "r²SCAN", "program": "dft", "known_error": "In our tests its isomer shifts missed 11 measured ones by 0.06 mm/s on average, of a range of 1.9."}, "notes": ["The parameters are for atoms at rest. Velocities are for the γ ray of 89.4 keV. The coupling is eQVzz, for the excited level's tabulated quadrupole moment Q of +231 mb (Stone, IAEA, INDC(NDS)-0833, 2021). A site's number counts its element's sites in the structure's order.", "The hyperfine field rests on the calculated magnetic order, leaves out its orbital and dipolar parts, which can be as large, and isn't given as a value. In our tests on two oxides, with parallel spins, it was 0.9 and 2.9 times the measured one.", "The isomer shift is against Ru metal, from the density at the nucleus by a straight line that is fitted to the measured shifts of 11 sites. Four of those are complex ions, which we calculated in salts of our own choice. We haven't compared this nucleus's calculated couplings with measured ones.", "The gradients are those of the magnetic state, whose order, uneven filling of the orbitals or slight distortion can give a site a gradient or an asymmetry that the structure's symmetry forbids.", "The gradient at Ru depends on how its open d shell is filled, which spin–orbit coupling, left out here, can change. In our tests on four salts of Fe with nearly degenerate d orbitals, the splittings were mostly 1.6 to 3 times too large.", "Where the asymmetry is near 1, the signs and Vzz's axis say little.", "The remaining notes are on the crystal's structure and ground state.", "r²SCAN can choose the wrong magnetic order, or give one to a crystal that really has none."], "caution": "The crystal's structure or ground state is in some doubt; see the notes after the results.", "structure": {"cell": {"a": 4.93, "b": 5.384, "c": 16.608, "alpha": 85, "beta": 82.44, "gamma": 62.34}, "sites": [["Ru", "1a", 0, 0, 0], ["Ru", "1a", 0.0874, 0.1104, 0.6209], ["Ru", "1a", 0.2337, 0.2479, 0.2539], ["Ru", "1a", 0.3261, 0.3604, 0.8781], ["Ru", "1a", 0.4703, 0.5125, 0.5101], ["Ru", "1a", 0.6412, 0.6067, 0.1315], ["Ru", "1a", 0.7375, 0.7243, 0.7562], ["Ru", "1a", 0.8259, 0.8917, 0.3761], ["O", "1a", 0.1529, 0.8071, 0.5637], ["O", "1a", 0.1897, 0.2117, 0.9687], ["O", "1a", 0.4494, 0.0946, 0.3451], ["O", "1a", 0.6999, 0.3201, 0.5929], ["O", "1a", 0.9478, 0.5966, 0.8431], ["O", "1a", 1.0173, 0.4009, 0.1625], ["F", "1a", 0.0165, 1.0072, 0.2764], ["F", "1a", 0.0682, 0.4244, 0.6867], ["F", "1a", 0.2041, 0.846, 0.1014], ["F", "1a", 0.2488, 0.2731, 0.5261], ["F", "1a", 0.2635, 0.659, 0.4062], ["F", "1a", 0.3261, 0.6656, 0.941], ["F", "1a", 0.3735, 0.0385, 0.8145], ["F", "1a", 0.4492, 0.4898, 0.2308], ["F", "1a", 0.5194, 0.4902, 0.7775], ["F", "1a", 0.5215, 0.8827, 0.6545], ["F", "1a", 0.585, 0.9435, 0.1872], ["F", "1a", 0.6531, 0.3046, 0.0663], ["F", "1a", 0.6933, 0.7443, 0.4811], ["F", "1a", 0.7731, 0.1255, 0.9014], ["F", "1a", 0.7781, 0.7615, 0.0292], ["F", "1a", 0.8035, 0.2059, 0.4366], ["F", "1a", 0.8841, 0.5536, 0.3204], ["F", "1a", 0.9441, 0.9699, 0.725]], "relaxed_in": "r²SCAN", "starting_structure": "a guess, made by putting other elements into another crystal's structure, and relaxing or resizing it with learned potentials"}, "values": {"sites": {"Ru1": {"isomer_shift_mm_per_s": -0.56, "quadrupole_coupling_mm_per_s": 0.5, "Vzz_1e21_V_per_m2": 6.43, "asymmetry": 0.48, "Vzz_axis": "towards a neighbouring O", "contact_hyperfine_field_T": null}, "Ru2": {"isomer_shift_mm_per_s": -0.39, "quadrupole_coupling_mm_per_s": -0.27, "Vzz_1e21_V_per_m2": -3.44, "asymmetry": 0.95, "Vzz_axis": "at 37° to its shortest bond (to O)", "contact_hyperfine_field_T": null}, "Ru3": {"isomer_shift_mm_per_s": -0.59, "quadrupole_coupling_mm_per_s": 0.96, "Vzz_1e21_V_per_m2": 12.5, "asymmetry": 0.21, "Vzz_axis": "at 88° to its shortest bond (to O)", "contact_hyperfine_field_T": null}, "Ru4": {"isomer_shift_mm_per_s": -0.5, "quadrupole_coupling_mm_per_s": -0.62, "Vzz_1e21_V_per_m2": -7.95, "asymmetry": 0.78, "Vzz_axis": "at 68° to its shortest bond (to O)", "contact_hyperfine_field_T": null}, "Ru5": {"isomer_shift_mm_per_s": -0.44, "quadrupole_coupling_mm_per_s": -0.56, "Vzz_1e21_V_per_m2": -7.19, "asymmetry": 0.87, "Vzz_axis": "along a", "contact_hyperfine_field_T": null}, "Ru6": {"isomer_shift_mm_per_s": -0.54, "quadrupole_coupling_mm_per_s": 0.45, "Vzz_1e21_V_per_m2": 5.86, "asymmetry": 0.49, "Vzz_axis": "at 13° to its shortest bond (to O)", "contact_hyperfine_field_T": null}, "Ru7": {"isomer_shift_mm_per_s": -0.56, "quadrupole_coupling_mm_per_s": 0.42, "Vzz_1e21_V_per_m2": 5.44, "asymmetry": 0.78, "Vzz_axis": "towards a neighbouring O", "contact_hyperfine_field_T": null}, "Ru8": {"isomer_shift_mm_per_s": -0.53, "quadrupole_coupling_mm_per_s": 0.44, "Vzz_1e21_V_per_m2": 5.63, "asymmetry": 0.56, "Vzz_axis": "towards a neighbouring O", "contact_hyperfine_field_T": null}}, "mean_isomer_shift_mm_per_s": -0.51}, "ground_state": {"method": "r²SCAN", "program": "dft", "energy_above_hull_meV_per_atom": 4, "magnetic_order": "antiferromagnetic"}, "notes_on_the_results": {"notes": ["At Ru1 the calculation gives a contact hyperfine field of size 26.4 T.", "At Ru2 the calculation gives a contact hyperfine field of size 29.0 T.", "At Ru3 the calculation gives a contact hyperfine field of size 5.6 T.", "At Ru4 the calculation gives a contact hyperfine field of size 3.6 T.", "At Ru5 the calculation gives a contact hyperfine field of size 1.3 T.", "At Ru6 the calculation gives a contact hyperfine field of size 29.1 T.", "At Ru7 the calculation gives a contact hyperfine field of size 27.0 T.", "At Ru8 the calculation gives a contact hyperfine field of size 28.8 T.", "By Löwdin's projections, Ru3's d orbitals hold 6.23 electrons, and dxy + dx²−y² − (dxz + dyz)/2 − dz² is +0.08, with z along the axis of Vzz; Ru4's d orbitals hold 6.21 electrons, and dxy + dx²−y² − (dxz + dyz)/2 − dz² is −0.32, with z along the axis of Vzz; Ru5's d orbitals hold 6.17 electrons, and dxy + dx²−y² − (dxz + dyz)/2 − dz² is −0.28, with z along the axis of Vzz. These counts move charge from anions to cations, so they compare only between sites with like neighbours, and to about 0.03 electron. A positive imbalance makes Vzz more positive, but uneven p orbitals, which aren't counted, often outweigh it.", "The remaining notes are on the crystal's structure and ground state.", "Without a U, the gap in r²SCAN of a compound with moments on an open d shell can be several times too narrow.", "The ground state leaves out spin–orbit coupling, which is strong on Ru, and can change or remove the moments, and with them the order and any gap."]}, "run_times": {"this_property": ["r²SCAN single point with electric field gradients (64 atoms, 56 k-points, spin-polarised): 11 min on 16 vCPUs (AMD EPYC).", "r²SCAN single point (64 atoms, 56 k-points, spin-polarised): 13 min on 16 vCPUs (AMD EPYC).", "Together these used 6.3 vCPU-hours."]}}